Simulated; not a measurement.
{"step": "ZrF4* + H* → ZrF3* + HF*", "face": "D0₂₃-ZrAl₃(110)", "about": "Part of a network of reactions for the thermal atomic layer deposition of ZrAl3 on itself. The slab was cut from the crystal at rev-vdW-DF2's lattice (a = 4.007, c = 17.296 Å), and is 8.6 Å thick, with its lowest 57% of atoms held and Al outermost. In rev-vdW-DF2 it had the lowest surface energy of 26 endings of 5 low-index faces that aren't polar, each in its smallest cell, at chemical potentials midway between those of the film's equilibria with its two neighbouring solids. In rev-vdW-DF2's tests of this slab with Cl, CO and an adatom, a finer k-mesh than the energies' moved an energy of adsorption by up to 0.03 eV (1.9%), a wider cell (where the site was the same) by 0.01 eV (0.7%), and more held layers by 0.05 eV (3.6%), where the percentages are of those energies' mean size. The film is taken to be this form of the crystal, though it may grow in another, or be amorphous.", "method": "Plane-wave PAW DFT in our DFT code. rev-vdW-DF2 made the structures and vibrations, from starts that learned potentials proposed, and r²SCAN+rVV10, optB88-vdW and RPBE are single points on those structures. optB88-vdW is close kin to rev-vdW-DF2, so their agreement shows little, and RPBE has no dispersion, so it binds large fragments too weakly. A star marks what is adsorbed. Each fragment is alone in its cell on a clean face, where a film that grows is crowded and rough. Energies are electronic, with no zero-point energy unless they say so. The slab is Al66Zr18, with its lowest 48 atoms held, in a cell of 1.47 nm² by 25 Å, with a dipole correction. Its k-mesh is 2×2 shifted for structures and 3×3 shifted for energies, which are extrapolated from a Gaussian smearing of 0.2 eV. Each energy had a search for lower electronic states. rev-vdW-DF2's also tested for a magnet, and the other methods have spin only where it found one. Wavenumbers are with the slab held still, so by the reduced mass the stretch of a bond to one of its atoms is too low, by up to about half where that atom is much the lighter. Reactants and products are each at their lowest found, and apart, from runs that aren't among those timed here. For a metal complex that any cycle doses, a whole silane, H2, O2, O3 and N2O, that is only among the forms in which it lands from the gas. Atoms count as bonded within 1.22 times the sum of their covalent radii plus 0.1 Å, and hollows of different stacking aren't told apart.", "search": "The learned potential PET-MAD began 18 scans and 40 guesses with the bonds half made, and refined the lowest, which it also tried at 24 other places. Another learned potential climbed from 32 copies of the lowest tops. DFT tried 4 of the lowest paths, and a lower one may exist. Moves between sites and conformers are taken to be faster than the step. One calculator jumped between all these structures, which is the likely cause of any warning on its trajectory's energy.", "known_errors": ["Against 15 barriers of small molecules on Ru, Rh, Ir and NiAl, derived from measurements (three are those of functionals that match molecular beams, one of them RPBE), the mean absolute error was 0.41 eV (46% of the mean size) in rev-vdW-DF2, 0.50 (55%) in r²SCAN+rVV10, 0.35 (39%) in optB88-vdW and 0.16 (18%) in RPBE. On average rev-vdW-DF2 put the 7 from the gas 0.56 eV (77%) too low, the 5 splittings on the surface 0.29 eV (31%) too low and the 3 recombinations 0.28 eV (22%) too high. In rev-vdW-DF2, 29 differences between them of over 0.2 eV (0.87 on average) were 58% off, and 86% had the right sign. So rev-vdW-DF2 missed our pass mark (0.2 eV and 25%, with differences under 50% off and 85% right in sign). RPBE met it. Trends between faces are barely tested. No measured case had a halogen, a precursor or a large ligand, or was on Mo or a silicide.", "In all 26 whole reactions that were checked against tabulated enthalpies (of metal halides, carbonyls and RuO₄), all four methods put the way from the gaseous precursor to the film too far uphill, by a mean 1.6 to 1.9 eV a molecule (47% to 57% of the mean size). Their spread doesn't show this error, and how it's shared among the steps is unknown.", "A random 162 steps were searched again on PET-MAD alone, about three times as hard and from another seed. In rev-vdW-DF2 its top was over 0.1 eV lower (about 14% of a typical barrier) in 24, and that much higher in 11. Only 10 of the lower ones were converged saddles that lead to the products, and those were at most 0.5 eV lower.", "As a test of the program alone, VASP made r²SCAN+rVV10 single points on the same structures for 1099 steps of smaller fragments without spin. Its barriers differed from our DFT code's by a mean 0.004 eV (0.6% of their mean size), and by at most 0.03."], "outcome": "The top is a saddle that was converged on DFT's forces, with a negative curvature along its mode. DFT relaxations from its two sides gave the structures before and after it. Those could stop at 0.05 eV/Å, so either may be a shelf and no true minimum.", "reaction_energy_eV": {"rev-vdW-DF2": 2.61, "r²SCAN+rVV10": 2.78, "optB88-vdW": 2.72, "RPBE": 2.24, "range": "0.54 eV, 21% of their mean size (0.17 eV without RPBE)", "signs": "agree"}, "in_rev-vdW-DF2": {"apart": {"ZrF4*": "Zr to 4 Al and 1 Zr; F to 1 Al (×4)", "H*": "H to 2 Al", "ZrF3*": "Zr to 5 Al; F to 1 Al (×2)", "HF*": "F to 1 Al"}, "along_the_path": {"before": {"eV_against_the_top_on_the_structures_mesh": -3.2, "parting_Zr1–F3_Å": 2.12, "forming_F3–H6_Å": 2.65, "bonded": "Zr to 4 Al and 1 Zr; F to 1 Al (×4); H to 2 Al and 1 Zr"}, "top": {"eV_against_the_top_on_the_structures_mesh": 0.0, "parting_Zr1–F3_Å": 3.74, "forming_F3–H6_Å": 1.12, "bonded": "Zr to 4 Al and 1 Zr; F to 1 Al (×3)"}, "after": {"eV_against_the_top_on_the_structures_mesh": -0.21, "parting_Zr1–F3_Å": 5.96, "forming_F3–H6_Å": 0.97, "bonded": "Zr to 4 Al and 1 Zr; F to 1 Al (×3)"}}, "at_the_top": {"bonds_to_the_slab_Å": {"Zr1–Al(s)": [2.81, 3.08, 3.1, 3.4], "Zr1–Zr(s)": [3.13], "F2–Al(s)": [1.92], "F3–Al(s)": [2.0], "F5–Al(s)": [1.86]}, "own_bonds_Å": {"Zr1–F2": 2.09, "Zr1–F4": 1.93, "Zr1–F5": 2.15, "F3–H6": 1.12}, "bader_charge_e": -1.19, "bader_charges_e": {"Zr1": 1.77, "F2": -0.86, "F3": -0.8, "F4": -0.67, "F5": -0.87, "H6": 0.26}, "work_function_eV": {"clean": 4.21, "with_it": 4.69}, "d_band_centre_of_the_bonded_atoms_when_clean_eV": 1.24, "largest_move_of_a_slab_atom_Å": 0.17, "wavenumbers_cm-1": "701i 45 82 84 117 124 129 139 155 168 284 332 372 395 422 548 598 1300", "structure_Å": "Zr1 0.00 0.00 1.55; F2 -0.29 -2.06 1.68; F3 -3.46 1.40 1.76; F4 0.89 0.19 3.24; F5 -0.62 2.04 1.81; H6 -3.28 2.23 1.04; Zr(s) -0.60 0.07 -1.52; Al(s) -1.07 2.51 0.07; Al(s) -3.04 0.42 0.07; Al(s) 2.13 -0.49 -0.21; Al(s) -0.01 -2.57 -0.15"}}, "notes_on_the_results": {"doubts": ["The minimum just before the top, with the reactants side by side, lies 0.16 eV below them apart, so the barrier from there is that much higher."]}, "run_times": ["a search for a fragment's poses with the learned potential PET-MAD (89 atoms): 820 s on 16 vCPUs (AMD EPYC).", "a search for a step's saddles with the learned potential PET-MAD (90 atoms): 2,013 s on 16 vCPUs (Intel Xeon).", "rev-vdW-DF2 search for a saddle and its ends in our DFT code, with the learned potential PET-MAD choosing the steps, 2 runs (90 atoms): 852 to 3,143 s each on 16 vCPUs (Intel Xeon).", "rev-vdW-DF2 relaxation of a slab in our DFT code (84 atoms): 34 s on 16 vCPUs (Intel Xeon).", "rev-vdW-DF2 single point on a slab in our DFT code, with a search for lower electronic states, 3 runs (84 to 90 atoms): 63 to 272 s each on 16 vCPUs (AMD EPYC, Intel Xeon).", "r²SCAN+rVV10 single point on a slab in our DFT code, with a search for lower electronic states, 2 runs (84 to 90 atoms): 99 to 256 s each on 16 vCPUs (AMD EPYC, Intel Xeon).", "optB88-vdW single point on a slab in our DFT code, with a search for lower electronic states, 2 runs (84 to 90 atoms): 47 to 56 s each on 16 vCPUs (AMD EPYC, Intel Xeon).", "RPBE single point on a slab in our DFT code, with a search for lower electronic states, 2 runs (84 to 90 atoms): 31 to 110 s each on 16 vCPUs (AMD EPYC, Intel Xeon).", "searches for saddles and their ends with a learned potential, and not DFT (90 atoms): 14 s on one shared H100.", "rev-vdW-DF2 force constants of an adsorbate by finite differences in our DFT code (90 atoms): 295 s on 16 vCPUs (AMD EPYC)."]}